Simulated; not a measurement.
{"formula": "CuMg2V2O8", "space_group": "P2_1/c", "property": "band gap", "method": {"name": "HSE06, without phonons or spin–orbit coupling", "program": "dft", "known_error": "In our tests on nine magnetic oxides of copper, HSE06's gap was always wider than the measured one, by 1.4 eV on average."}, "notes": ["The least direct gap is taken within one spin.", "Excitations within a partly filled d shell can absorb light far below this gap.", "Coordinates of k are in the reciprocal axes of the conventional cell.", "The remaining notes are on the crystal's structure and ground state.", "r²SCAN can choose the wrong magnetic order, or give one to a crystal that really has none."], "caution": "The crystal's structure or ground state is in some doubt; see the notes after the results.", "structure": {"cell": {"a": 6.388, "b": 8.12, "c": 6.162, "beta": 115.99}, "sites": [["Cu", "2a", 0, 0, 0], ["Mg", "4e", 0.2709, 0.2492, 0.3836], ["V", "4e", 0.2425, 0.6248, 0.1375], ["O", "4e", 0.0059, 0.2385, 0.0019], ["O", "4e", 0.225, 0.5025, 0.3571], ["O", "4e", 0.2461, 0.5029, 0.923], ["O", "4e", 0.4999, 0.2295, 0.2402]], "relaxed_in": "r²SCAN", "starting_structure": "a calculated one from the Materials Project"}, "values": {"band_gap_eV": 3.59, "gap_type": "between opposite spins", "valence_top_at": "zone-boundary point k = (0.5, 0, 0)", "conduction_bottom_at": "zone-boundary point k = (0.5, 0, 0)", "least_direct_gap_eV": 3.78, "least_direct_gap_at": "zone-boundary point k = (0.5, 0, 0)", "sizes_of_the_largest_moments_within_atomic_spheres_μB": {"Cu": 0.75}}, "ground_state": {"method": "r²SCAN", "program": "dft", "energy_above_hull_meV_per_atom": 8, "band_gap_eV": 1.38, "magnetic_order": "ferromagnetic", "kind_of_order_is_decided_in_this_method": false}, "notes_on_the_results": {"notes": ["The valence top is in the majority spin, and the conduction bottom in the other.", "The remaining notes are on the crystal's structure and ground state.", "The magnetic order is undecided, since the lowest states are too close to rank with confidence."]}, "run_times": {"this_property": ["HSE06 single point with band energies (26 atoms, 32 k-points, bands at 3 k-points, spin-polarised): 70 s on 16 vCPUs (AMD EPYC)."]}}